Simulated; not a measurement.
{"formula": "Ba2MgGa2P4", "space_group": "C2/m", "property": "effective masses", "method": {"name": "r²SCAN without spin–orbit coupling or phonons, as the bare bands' conductivity masses, averaged over each edge's carriers at 300 K", "program": "The DFT code and BoltzTraP2 26.3.1"}, "notes": ["A carrier's mass is the harmonic mean over directions.", "The distance to the next band is the least at one k-point, among the states within 0.1 eV of the edge.", "Coordinates of k are in the reciprocal axes of the conventional cell."], "caution": "Some of these results are doubtful; see the notes after them.", "structure": {"cell": {"a": 15.57, "b": 3.944, "c": 7.37, "beta": 108.85}, "sites": [["Ba", "4i", 0.1223, 0, 0.5443], ["Mg", "2a", 0, 0, 0], ["Ga", "4i", 0.3335, 0, 0.0152], ["P", "4i", 0.214, 0, 0.1839], ["P", "4i", 0.4794, 0, 0.2307]], "relaxed_in": "r²SCAN", "starting_structure": "a calculated one from the Alexandria database"}, "values": {"electron_mass_mₑ": 0.47, "electron_masses_by_direction_mₑ": {"along b": 0.24, "at 15° from a": 0.55, "at 15° from the normal to the ab plane": 2.0}, "electron_density_of_states_mass_mₑ": 0.9, "effective_density_of_conduction_states_at_300_K_per_cm3": 2.2e+19, "conduction_bottom_at": "zone-boundary point k = (0, 0, 0.5)", "distance_to_the_next_conduction_band_eV": 0.38, "hole_mass_mₑ": 0.7, "hole_masses_by_direction_mₑ": {"at 9° from c": 0.27, "at 9° from the normal to the bc plane": 3.2, "along b": 4.8}, "hole_density_of_states_mass_mₑ": 2.6, "effective_density_of_valence_states_at_300_K_per_cm3": 1.1e+20, "valence_top_at": "near k = (0, 0.32, 0)", "distance_to_the_next_valence_band_eV": 0.84}, "ground_state": {"method": "r²SCAN", "program": "dft", "energy_above_hull_meV_per_atom": 72, "magnetic_order": "none"}, "notes_on_the_results": {"notes": ["The gap of these bands, 0.54 eV, is well under HSE06's with spin–orbit coupling, 0.91, so a light band's mass is probably too light.", "The remaining notes are on the crystal's structure and ground state.", "At its size, the gap in r²SCAN is typically 20 to 40% too narrow, by our tests, and can be under half the real one."], "on_the_method": {"known_error": "These bands' gap is far from HSE06's, which our tests don't cover, and a light band's mass can then be off by a factor of two or more."}}, "run_times": {"this_property": ["r²SCAN single point with band energies, 5 runs (9 atoms, 135 k-points): from 7 s (bands at 86 k-points) to 12 s (bands at 294 k-points) on 16 vCPUs (AMD EPYC), summing to 48 s.", "BoltzTraP2, band interpolation and Boltzmann transport (9 atoms, 5 bands, 601 irreducible k-points): 7 s on 4 vCPUs (AMD EPYC).", "Together these used 13 vCPU-minutes."]}}